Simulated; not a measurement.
{"formula": "VNi3Pd2", "space_group": "Cmmm", "property": "optical response and colour of a metal", "method": {"name": "r²SCAN", "program": "dft", "known_error": "In our tests on 21 metals, its reflectance near 633 nm missed the measured one by 4 percentage points in the median, but by 19 to 28 in copper, TiN and AuAl₂, and in an earlier test by 38 in VN."}, "notes": ["The spectrum is that of independent particles, without local fields or spin–orbit coupling. The free electrons' damping isn't calculated, but taken as 0.1 eV. The transitions between bands are smeared by 0.1 eV, and their lifetimes, which would smooth peaks and dips, are left out.", "A reflectance is a flat surface's at normal incidence, and the colour is that of its mirror reflection in daylight. They and ε are means over polarisations. The film is free-standing and has that mean ε, and the sunlight is AM1.5G. The sphere is far smaller than the wavelength, and a value for a range is a mean over photon energy.", "These are the figures of the magnetic order that is given, and can change much with that order. The plasma energy and colour can be far off if the moments are false.", "The lowest plasmon is taken as the first energy at which ε₁ rises through zero with an ε₂ under 2, or under 5 if that zero is sharp."], "caution": "The crystal's structure or ground state is in some doubt; see the notes after the results.", "structure": {"cell": {"a": 3.71, "b": 10.99, "c": 3.619}, "sites": [["V", "2a", 0, 0, 0], ["Ni", "2c", 0.5, 0, 0.5], ["Ni", "4j", 0, 0.1586, 0.5], ["Pd", "4i", 0, 0.3395, 0]], "relaxed_in": "r²SCAN", "starting_structure": "a calculated one from the Alexandria database"}, "values": {"unscreened_plasma_energy_of_free_electrons_eV": 3.61, "least_unscreened_plasma_energy_over_polarisations_eV": 3.09, "polarisation_of_plasmon_and_onset": "along c", "lowest_plasmon_eV": null, "interband_onset_eV": null, "reflectance_percent": {"450 nm": 71, "550 nm": 72, "633 nm": 73, "650 nm": 73}, "permittivity_at_633_nm": {"ε1": -19, "ε2": 40}, "interband_ε2": {"0.5 eV": 88, "0.75 eV": 68, "1 eV": 75, "1.25 eV": 70, "1.5 eV": 58, "2 eV": 37, "3 eV": 14, "5 eV": 5.5}, "plasmonic_quality_−ε1/ε2_at_633_nm": 0.47, "colour_CIELAB": {"L*": 88, "a*": 0, "b*": 1, "C*": 1}, "sunlight_absorbed_by_an_opaque_piece_percent": 29, "daylight_through_a_10_nm_film_percent": 11, "width_of_hyperbolic_range_eV": 0.0, "absorption_of_a_small_sphere_in_water_um2_per_um3": {"400 to 700 nm": 9.1, "700 to 1350 nm": 2.3}, "mean_interband_ε2_from_800_to_2500_nm": 70}, "ground_state": {"method": "r²SCAN", "program": "dft", "energy_above_hull_meV_per_atom": 67, "magnetic_order": "ferrimagnetic", "kind_of_order_is_decided_in_this_method": false}, "notes_on_the_results": {"notes": ["The free electrons' plasma energy is 3.61 eV (3.7 along a, 3.1 along b and 4.0 along c). The plasmon is given for light polarised along c, where the crystal conducts best. That polarisation's ε₁ first rises through zero at 0.69 eV, but with an ε₂ of 79 that is too damped to count as a plasmon. That polarisation has no plasmon up to 24 eV.", "For light polarised along c, the ε₂ of the transitions between bands is already over 1 at 0.3 eV, the lowest energy that is looked at, so no onset is given.", "The absorption of a small sphere of it in water has no strong, clear peak between 0.5 and 5 eV, but rises to 93 μm² per μm³ by 5 eV. The sphere's plasmon needs ε₁ near −3.5 and a small ε₂.", "From 0.41 eV to 0.68 eV, ε₁ is negative for one polarisation and positive for another, and that is the widest of several such stretches. But to count as hyperbolic it has to be larger in size than ε₂ in both, and no such range is 0.05 eV wide. Within that stretch it comes nearest at 0.55 eV, where ε is 16 + 85i along a, 6.7 + 85i along b and −18 + 99i along c.", "The remaining notes are on the crystal's structure and ground state.", "The magnetic order is undecided, since the lowest states are too close to rank with confidence. DFT often gives a metal weak moments that the real one lacks, so this one's may not be real."]}, "run_times": {"this_property": ["r²SCAN single point with independent-particle optics (6 atoms, 1,200 k-points, 600-point k-mesh for the optics, 108 bands, k·p interpolation between the k-points, spin-polarised): 3.1 min on 4 vCPUs (AMD EPYC)."]}}